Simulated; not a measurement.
{"formula": "Gd2ReO5", "space_group": "P4/n", "property": "Raman spectrum", "method": {"name": "harmonic modes at Γ, from force constants by displacements in r²SCAN, and Raman tensors by perturbation theory in PBEsol, with Placzek's formula for a powder's areas at 532 nm and 300 K, off resonance", "program": "The DFT code, with our own scripts for the modes, their symmetries and their areas", "known_error": "In our tests on 11 magnets with a gap, ten of them with a U, half of 62 measured Raman lines were met within 1.2%, and nine in ten within 3.8%."}, "notes": ["Strongest means of largest area. Widths aren't calculated, and a narrow line may stand taller.", "At third order the DFT code takes a magnet only in a GGA without a U, whose gap is usually far too narrow, and the response may then be several times too large. So the lines' areas, the permittivity and any longitudinal frequency are unsettled, and nothing that rests on them counts as a value.", "Only a few kinds of bond are examined in naming a mode's motion, so it may also stretch others.", "The magnetic order has less symmetry than the atoms, and the modes are averaged over its domains, so any splitting that it causes is left out.", "Scattering by magnons is left out.", "The values leave out spin–orbit coupling.", "The remaining notes are on the crystal's structure and ground state.", "The gap in r²SCAN is typically 20 to 30% too narrow, by our tests.", "With spin–orbit coupling a gap in r²SCAN is usually too narrow, so it needn't be nearer the real one than the gap without.", "r²SCAN can choose the wrong magnetic order, or give one to a crystal that really has none."], "caution": "Some of these results are doubtful; see the notes after them.", "structure": {"origin_choice": 2, "cell": {"a": 8.577, "c": 5.712}, "sites": [["Gd", "8g", 0.0998, 0.6085, 0.2495], ["Re", "2c", 0.25, 0.25, 0.1511], ["Re", "2c", 0.25, 0.25, 0.5413], ["O", "2a", 0.25, 0.75, 0], ["O", "2b", 0.25, 0.75, 0.5], ["O", "8g", 0.0497, 0.1592, 0.6027], ["O", "8g", 0.0497, 0.3428, 0.0984]], "relaxed_in": "r²SCAN", "starting_structure": "a measured one from the Crystallography Open Database"}, "values": {"lines_allowed_by_symmetry": 35, "strongest_line_cm-1": null, "strongest_line_percent_of_area": null, "strongest_line_efficiency_1e-9_per_cm_per_sr": null, "total_efficiency_1e-9_per_cm_per_sr": null, "lines": [{"frequency_cm-1": 62, "symmetry": "Eg", "area_percent_of_strongest": null, "kinetic_energy_and_motion": "Gd 56%, Re 38%"}, {"frequency_cm-1": 90, "symmetry": "Ag", "area_percent_of_strongest": null, "kinetic_energy_and_motion": "Re 84%; shifts ReO₄ groups"}, {"frequency_cm-1": 92, "symmetry": "Bg", "area_percent_of_strongest": null, "kinetic_energy_and_motion": "Gd 96%"}, {"frequency_cm-1": 100, "symmetry": "Ag", "area_percent_of_strongest": null, "kinetic_energy_and_motion": "Gd 96%"}, {"frequency_cm-1": 106, "symmetry": "Eg", "area_percent_of_strongest": null, "kinetic_energy_and_motion": "Gd 65%, Re 29%"}, {"frequency_cm-1": 113, "symmetry": "Bg", "area_percent_of_strongest": null, "kinetic_energy_and_motion": "Gd 96%"}, {"frequency_cm-1": 123, "symmetry": "Eg", "area_percent_of_strongest": null, "kinetic_energy_and_motion": "Gd 93%"}, {"frequency_cm-1": 138, "symmetry": "Eg", "area_percent_of_strongest": null, "kinetic_energy_and_motion": "Re 40%, Gd 36%, O 24%"}, {"frequency_cm-1": 152, "symmetry": "Bg", "area_percent_of_strongest": null, "kinetic_energy_and_motion": "Gd 98%"}, {"frequency_cm-1": 155, "symmetry": "Eg", "area_percent_of_strongest": null, "kinetic_energy_and_motion": "Re 44%, Gd 40%, O 16%; shifts ReO₄ groups"}, {"frequency_cm-1": 182, "symmetry": "Ag", "area_percent_of_strongest": null, "kinetic_energy_and_motion": "Gd 92%"}, {"frequency_cm-1": 203, "symmetry": "Ag", "area_percent_of_strongest": null, "kinetic_energy_and_motion": "Gd 94%"}, {"frequency_cm-1": 239, "symmetry": "Ag", "area_percent_of_strongest": null, "kinetic_energy_and_motion": "O 86%; turns ReO₄ groups"}, {"frequency_cm-1": 269, "symmetry": "Eg", "area_percent_of_strongest": null, "kinetic_energy_and_motion": "O 89%; turns ReO₄ groups"}, {"frequency_cm-1": 272, "symmetry": "Ag", "area_percent_of_strongest": null, "kinetic_energy_and_motion": "O 98%; turns ReO₄ groups"}, {"frequency_cm-1": 273, "symmetry": "Bg", "area_percent_of_strongest": null, "kinetic_energy_and_motion": "O 97%; bends ReO₄ groups"}, {"frequency_cm-1": 281, "symmetry": "Eg", "area_percent_of_strongest": null, "kinetic_energy_and_motion": "O 89%; turns ReO₄ groups"}, {"frequency_cm-1": 290, "symmetry": "Ag", "area_percent_of_strongest": null, "kinetic_energy_and_motion": "O 50%, Re 49%; shifts ReO₄ groups"}, {"frequency_cm-1": 292, "symmetry": "Bg", "area_percent_of_strongest": null, "kinetic_energy_and_motion": "O 98%; bends ReO₄ groups"}, {"frequency_cm-1": 324, "symmetry": "Eg", "area_percent_of_strongest": null, "kinetic_energy_and_motion": "O 89%; bends ReO₄ groups"}, {"frequency_cm-1": 332, "symmetry": "Ag", "area_percent_of_strongest": null, "kinetic_energy_and_motion": "O 83%, Re 16%; bends ReO₄ groups"}, {"frequency_cm-1": 333, "symmetry": "Eg", "area_percent_of_strongest": null, "kinetic_energy_and_motion": "O 92%; stretches Gd–O"}, {"frequency_cm-1": 354, "symmetry": "Bg", "area_percent_of_strongest": null, "kinetic_energy_and_motion": "O 95%; stretches Gd–O"}, {"frequency_cm-1": 398, "symmetry": "Ag", "area_percent_of_strongest": null, "kinetic_energy_and_motion": "O 57%, Re 42%; bends ReO₄ groups"}, {"frequency_cm-1": 418, "symmetry": "Eg", "area_percent_of_strongest": null, "kinetic_energy_and_motion": "O 98%; stretches Gd–O"}, {"frequency_cm-1": 454, "symmetry": "Bg", "area_percent_of_strongest": null, "kinetic_energy_and_motion": "O 100%; bends ReO₄ groups"}, {"frequency_cm-1": 460, "symmetry": "Eg", "area_percent_of_strongest": null, "kinetic_energy_and_motion": "O 99%; stretches Gd–O"}, {"frequency_cm-1": 468, "symmetry": "Bg", "area_percent_of_strongest": null, "kinetic_energy_and_motion": "O 100%; bends ReO₄ groups"}, {"frequency_cm-1": 557, "symmetry": "Bg", "area_percent_of_strongest": null, "kinetic_energy_and_motion": "O 100%; stretches Gd–O"}, {"frequency_cm-1": 580, "symmetry": "Bg", "area_percent_of_strongest": null, "kinetic_energy_and_motion": "O 100%; stretches Re–O antisymmetrically"}, {"frequency_cm-1": 593, "symmetry": "Eg", "area_percent_of_strongest": null, "kinetic_energy_and_motion": "O 95%; stretches Re–O antisymmetrically"}, {"frequency_cm-1": 644, "symmetry": "Bg", "area_percent_of_strongest": null, "kinetic_energy_and_motion": "O 99%; stretches Re–O antisymmetrically"}, {"frequency_cm-1": 672, "symmetry": "Ag", "area_percent_of_strongest": null, "kinetic_energy_and_motion": "O 97%; stretches Re–O symmetrically"}, {"frequency_cm-1": 700, "symmetry": "Eg", "area_percent_of_strongest": null, "kinetic_energy_and_motion": "O 92%; stretches Re–O antisymmetrically"}, {"frequency_cm-1": 780, "symmetry": "Ag", "area_percent_of_strongest": null, "kinetic_energy_and_motion": "O 99%; stretches Re–O symmetrically"}], "optical_modes_by_where_symmetry_allows_them": {"Raman": "11Ag + 11Bg + 13Eg", "infrared": "12Au + 12Eu", "neither Raman nor infrared": "9Bu"}, "mean_electronic_permittivity_in_PBEsol": null}, "ground_state": {"method": "r²SCAN", "program": "dft", "energy_above_hull_meV_per_atom": 0, "magnetic_order": "antiferromagnetic"}, "notes_on_the_results": {"notes": ["By the unsettled areas, the line of largest area, at 290 cm⁻¹ and of symmetry Ag, has an efficiency of 792 × 10⁻⁹ per cm and steradian, and 26% of the area of all the lines. Together, they have 3069 × 10⁻⁹ per cm and steradian.", "In the vibration at 290 cm⁻¹, with the largest move of an atom taken as 0.1 Å, the first-order changes of length include +0.09 Å for Re–Re (2.23 Å long) and −0.07 to +0.06 Å for Gd–O (2.27 to 2.63 Å long, and changing most at 2.40).", "For the three strongest lines by the unsettled areas, the sites with at least 15% of the kinetic energy are: O4 (39%), Re2 (29%) and Re1 (20%) in the Ag line at 290 cm⁻¹; O4 (61%) and O3 (38%) in the Ag line at 780 cm⁻¹; O3 (39%), Re2 (24%), O4 (18%) and Re1 (18%) in the Ag line at 398 cm⁻¹. An element's sites are numbered in the structure's order.", "With a least direct gap of only 0.81 eV in PBEsol, the Raman strengths are rough, and in our test a gap of 1.2 eV gave ZnO the wrong strongest line. They grow fast as a gap narrows, so any error in the gap shows in them, and a laser of 2.33 eV that is near the real gap, or above it, gives other strengths, by resonance.", "A separate calculation of its harmonic spectrum, by frozen waves, found no imaginary mode at its own wavevectors.", "The remaining notes are on the crystal's structure and ground state.", "The ground state's band edges weren't searched for again with spin–orbit coupling, so its gap with that may be too wide."]}, "run_times": {"this_property": ["r²SCAN finite-difference Γ-point phonons with their ground state (32 atoms, 54 k-points, spin-polarised): 82 min on 16 vCPUs (Intel Xeon).", "PBEsol single point (32 atoms, 24 k-points, spin-polarised): 81 s on 4 vCPUs (Intel Xeon).", "PBEsol single point (32 atoms, 90 k-points, spin-polarised): 51 s on 16 vCPUs (Intel Xeon).", "PBEsol DFPT Raman tensors and χ⁽²⁾ with their ground state (32 atoms, 36 k-points, 96-point k-mesh for the field's response in a reduced basis, spin-polarised): 64 min on 32 vCPUs (Intel Xeon).", "PBEsol single point with band energies, 3 runs (32 atoms, 90 k-points, spin-polarised): from 89 s (bands at 10 k-points) to 3.4 min (bands at 129 k-points) on 16 vCPUs (Intel Xeon), summing to 6.4 min.", "Together these used 58 vCPU-hours."]}}